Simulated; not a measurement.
{"formula": "CuAlGeS4", "space_group": "I-4", "property": "spin–orbit splittings at the band edges", "method": {"name": "r²SCAN with spin–orbit coupling", "program": "dft", "known_error": "In our tests on 11 semiconductors with no atom heavier than tellurium, r²SCAN's split-off energies were typically 5% under the measured ones (in Carrier and Wei, arXiv:cond-mat/0403409), while its gaps are usually too narrow, and its spin splittings have had only one test against measurement (Sakano et al., arXiv:1205.3005)."}, "notes": ["The bands, and so the gap, were made self-consistent with spin–orbit coupling, with no atom moved.", "Coordinates of k are in the reciprocal axes of the conventional cell.", "The remaining notes are on the crystal's structure and ground state.", "r²SCAN puts Cu's and Ag's filled d levels too high, so such a compound's gap is typically 0.6 to 1.1 eV too narrow, and can close."], "values": {"r²SCAN_gap_without_the_coupling_eV": 2.02, "r²SCAN_gap_with_the_coupling_eV": 2.0, "valence_top_at": "Γ", "conduction_bottom_at": "zone-boundary point k = (0.5, 0.5, 0)", "valence_spin_splitting_meV": 0, "valence_spin_splitting_coefficient_α_eV_Å": 0.05, "conduction_spin_splitting_meV": 0, "conduction_spin_splitting_coefficient_α_eV_Å": "under 0.05"}, "structure": {"cell": {"a": 5.255, "c": 10.185}, "sites": [["Cu", "2a", 0, 0, 0], ["Al", "2c", 0, 0.5, 0.25], ["Ge", "2b", 0, 0, 0.5], ["S", "8g", 0.2391, 0.2496, 0.6287]], "relaxed_in": "r²SCAN", "starting_structure": "a guess, made by putting other elements into another crystal's structure, and relaxing or resizing it with learned potentials"}, "ground_state": {"method": "r²SCAN", "program": "dft", "energy_above_hull_meV_per_atom": 3, "magnetic_order": "none"}, "notes_on_the_results": {"notes": ["Without the coupling, the valence edge at Γ has three levels within 58 meV. With it, the second pair of levels there lies 27 meV lower than the first, and the third 73 meV lower. The closest fit to one threefold level has a split-off energy of 33 meV, with the reverse of the coupling's sign in p orbitals. That doesn't count as a value, since unrelated levels can fit so small an energy by chance.", "Without the coupling, the conduction edge isn't a threefold level that lies clear of the other bands, so it gets no split-off energy.", "Spins at the valence edge: the band's two branches lie within 1 meV of each other. Near Γ they part by 2αk, with a linear coefficient α of 0.05 eV Å across [0 0 1] and next to nothing along it. The two branches carry next to no spin. What they have is about 2% of a full spin, and its share on one axis, 50%, doesn't count.", "Spins at the conduction edge: the band's two branches lie within 1 meV of each other. Near the zone-boundary point k = (0.5, 0.5, 0) they have no splitting that is linear in k, or one with a coefficient under 0.05 eV Å. The fit gives about 0.009, which is too small to be resolved here."]}, "run_times": {"this_property": ["r²SCAN+SOC single point with band energies (7 atoms, 75 k-points, with a search for the band edges over many further k-points): 16 s on 16 vCPUs (AMD EPYC)."]}}